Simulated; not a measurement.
{"property": "XPS core-level shifts at a defect", "host": "hexagonal La₂O₃", "formula": "La2O3", "space_group": "P-3m1", "defect": "an interstitial H", "symbol": "H_i(-1)", "charge": -1, "series": ["Core-level shifts of the host's atoms around an interstitial guest in hexagonal La₂O₃"], "method": "Every value is calculated by DFT, and not measured, in the plane-wave PAW program VASP 6.6.1. The cell has 120 sites, on a lattice from r²SCAN in our DFT code, with one mean-value k-point, a cutoff of 410 eV and the PAW files H, La and O. The start is the lowest state of this charge in an earlier search of many sites, shapes and spins, in r²SCAN and HSE06. Its relaxation is in the meta-GGA r²SCAN, as a closed shell. That state's bonds, charges and core levels are used to choose at most three atoms, within 5.5 Å of the defect. On that structure, r²SCAN, the screened hybrid HSE06 and the GGA PBEsol give each one's binding energy as the difference of two total energies (ΔSCF), without and with a whole core hole. Its electron leaves the cell, the valence electrons relax, and the atoms and the other core electrons are held. The hole has no spin, and there is no spin–orbit coupling. Such an energy holds a constant of the PAW file, so only its shift is given, from a reference in the same supercell. Our own code aligns each cell with the perfect one by its far atoms' core levels, and takes out the potential of a charged defect's images, as Kumagai and Oba's point charges (Phys. Rev. B 89, 195205) in the crystal's calculated static permittivity. Bader charges are from critic2, with the smooth valence density summed in the whole density's basins, so they can differ from all-electron ones. The warm-ups start from neutral atoms' density, which in a charged cell draws a harmless warning from VASP's mixer (BRMIX).", "definitions": "A positive shift is to a higher binding energy. It's that between two peaks of one sample, with one Fermi level, in the limit of few defects. A defect that moves the Fermi level also moves all the peaks together, which isn't counted. A charged defect's own potential is counted, with no screening by free carriers or by a nearby defect of the other sign. The initial-state part is from the Kohn–Sham core level in the ground state, and the screening part is the rest, which is negative where the electrons screen the hole better than at the reference. The final state is the one that an SCF with a closed shell reached, and there are no satellites, widths or intensities. Few atoms lie beside a dilute defect, so a shift doesn't show that its peak could be seen. A small v is a vacancy.", "lab_check": "This method missed its lab check, whose mark was a mean miss of 25%. On 36 shifts of a host's atom with one or two known bonds changed, r²SCAN's mean miss was 0.63 eV, or 56% of the measured shifts' mean size (59% in HSE06 and 52% in PBEsol). Of the 34 that were measured at 0.3 eV or more, it gave 33 the right sign and 1 almost no shift, but it gave the smaller shift of Si–H in silicon the wrong sign. All are lines of O, C, Si, Ge or As, so no metal's line was checked, and none was measured at a lone defect in a bulk crystal. They are of the same bond at a surface, at an interface or in a film, where its strain, screening and charge differ. Our shift was too large in 13 of the 14 where our defect was charged (mostly O–H), and too small in 15 of the 22 where it was neutral. On 6 shifts between two forms of a guest, mostly in heavily doped or implanted samples, r²SCAN's mean miss was 2.55 eV (89%), with every sign right. Most of that miss is from two shifts in SiO₂ between forms of opposite charge, which it made about 2.5 times too large.", "known_error": "In our tests in r²SCAN, a cell about twice as large moved 35 shifts at 16 charged defects by a mean 0.02 eV (1.5% of their mean size) and at most 0.08, and 12 shifts at 6 neutral ones by a mean 0.04 eV (6%) and at most 0.15, at a deep defect in silicon. A cutoff of 600 eV with harder PAW files for the light elements moved 20 shifts by a mean 0.01 eV (0.7%). Like atoms' core levels in the perfect cells differ by up to 0.04 eV, and mostly by under 0.01, so a shift of under 0.1 eV means little. Searching 61 defects again, with three times the random moves, found a lower state at 7 of their 183 stable charges (4%).", "notes": ["A list of an atom's neighbours stops at twelve or fourteen, and may skip mere contacts, so more atoms can lie within its range of lengths.", "H has no core level."], "lines": [{"line": "O 1s", "atom": "O16", "which": "of the O at and around the defect, the one with the largest initial-state shift, which is on or near a site of its own, 4.6 Å from the nearest part of the defect", "neighbours_in_r²SCAN": "4 La at 2.36 to 2.48 Å", "Bader_charge_in_r²SCAN_e": -1.37, "against": "the line of O on the same kind of site in the perfect crystal", "shift_eV": {"r²SCAN": -0.14, "HSE06": -0.15, "PBEsol": -0.14}, "shift_from_the_mean_line_of_all_its_sites_eV": {"r²SCAN": -0.01, "HSE06": -0.02, "PBEsol": -0.01}, "agreement_between_methods": "The three methods agree on the sign. They span 0.01 eV, or 7% of their mean size.", "parts_in_r²SCAN_eV": {"initial_state": -0.13, "screening": -0.01}, "alignment_and_images_included_in_r²SCAN_eV": -0.07, "reference_sites_in_r²SCAN": [{"share": 0.33, "neighbours": "6 La at 2.73 Å", "Bader_charge_e": -1.44, "shift_from_the_mean_eV": -0.26}, {"is_this_atom's": true, "share": 0.67, "neighbours": "4 La at 2.37 to 2.45 Å", "Bader_charge_e": -1.36, "shift_from_the_mean_eV": 0.13}]}], "structure_in_r²SCAN": {"shape": "One H lies between the sites, with 6 O at 2.56 Å and 6 La at 2.65 to 2.66 Å.", "largest_force_eV_per_Å": 0.03, "nearest_and_most_shifted_atoms": {"columns": "atom, x, y and z (Å from the defect's middle), Bader charge (e), and initial-state shift (eV; La 3d and O 1s) from its own site in the perfect crystal, or for one of the defect's own atoms from its reference", "rows": ["H1 0.000 0.000 0.000 -0.61 –", "O2 2.066 -1.193 0.927 -1.36 -0.09", "O3 -2.064 -1.195 0.929 -1.36 -0.09", "O4 -2.064 1.194 -0.932 -1.36 -0.09", "O5 2.064 1.195 -0.931 -1.36 -0.09", "O6 0.001 -2.382 -0.940 -1.36 -0.09", "O7 0.001 2.384 0.937 -1.36 -0.09", "La8 -1.902 1.096 1.491 +2.07 +0.00", "La9 0.002 -2.200 1.487 +2.07 -0.01", "La10 1.904 1.097 1.492 +2.07 +0.00", "La11 -1.904 -1.096 -1.494 +2.07 +0.00", "La12 1.905 -1.095 -1.495 +2.07 +0.00", "La13 0.000 2.203 -1.491 +2.07 +0.00", "O14 0.001 -0.010 3.025 -1.44 -0.01", "O15 -0.001 0.009 -3.028 -1.44 -0.01", "O16 0.000 -4.534 0.908 -1.37 -0.13", "O17 0.000 4.537 -0.909 -1.37 -0.13", "La18 3.984 -2.297 1.563 +2.07 -0.22", "La19 -3.984 -2.297 1.564 +2.08 -0.22", "La20 -3.984 2.298 -1.565 +2.07 -0.22", "La21 3.985 2.298 -1.565 +2.08 -0.22", "La22 0.000 -4.599 -1.567 +2.08 -0.23", "La23 0.000 4.600 1.566 +2.08 -0.23"]}, "primitive_cell_Å": ["3.9352 0.0000 0.0000", "-1.9676 3.4080 0.0000", "0.0000 0.0000 6.1270"], "supercell_matrix": [[2, 4, 0], [2, -2, 0], [-1, -2, -2]], "nearest_image_Å": 13.6}, "run_times": ["r²SCAN relaxation in VASP, with core levels and a triplet's single point (121 atoms): 2,039 s on 16 vCPUs (AMD EPYC).", "r²SCAN relaxation of the perfect cell in VASP, with core levels (120 atoms): 1,021 s on 16 vCPUs (AMD EPYC).", "r²SCAN single points without a core hole and with each, in VASP, from a semilocal warm-up, 2 runs (120 to 121 atoms): 2,025 to 2,306 s each on 16 vCPUs (AMD EPYC).", "HSE06 single point without a core hole, in VASP, from a semilocal warm-up, 2 runs (120 to 121 atoms): 1,536 to 1,659 s each on 16 vCPUs (AMD EPYC, Intel Xeon).", "HSE06 single point with a core hole, in VASP, from a semilocal warm-up, 3 runs (120 to 121 atoms): 1,027 to 1,942 s each on 16 vCPUs (AMD EPYC, Intel Xeon).", "PBEsol single points without a core hole and with each, in VASP, from a semilocal warm-up, 2 runs (120 to 121 atoms): 353 to 1,007 s each on 16 vCPUs (AMD EPYC).", "PBEsol single point without a core hole, in VASP, from a semilocal warm-up (120 atoms): 292 s on 16 vCPUs (AMD EPYC).", "r²SCAN single point in VASP, and its Bader charges in critic2, 2 runs (120 to 121 atoms): 481 to 1,713 s each on 16 vCPUs (AMD EPYC)."]}